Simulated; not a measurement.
{"material": "In₀.₇₅Ga₀.₂₅P/Cd₀.₀₆₂₅Mg₀.₉₃₇₅Se on GaAs₀.₆₂₅Sb₀.₃₇₅(110)", "family": "junctions between semiconductors of different families", "design": {"substrate": "GaAs0.625Sb0.375", "face": "110", "first": "In0.75Ga0.25P", "second": "Cd0.0625Mg0.9375Se"}, "junction": "In₀.₇₅Ga₀.₂₅P/Cd₀.₀₆₂₅Mg₀.₉₃₇₅Se on GaAs₀.₆₂₅Sb₀.₃₇₅(110)", "substrate": "GaAs0.625Sb0.375", "face": "110", "method": "VASP. Each layer is strained to the substrate's lattice and relaxed in r²SCAN+rVV10. Its band edges are HSE06's, plus the shift that spin–orbit coupling gives the valence edge in r²SCAN. A superlattice of the two, relaxed in r²SCAN, lines them up. An alloy's conduction edge is the centre of its lowest unfolded valley. Its valence edge comes from the centre of its cell's three top levels, split again by the standard three-band formula, with its parents' calculated splitting under this strain and the cell's own strength of spin–orbit coupling.", "check_against_measurements": {"summary": "Against 14 measured junctions between families, the barrier for holes missed by 0.38 eV on average and by up to 0.75. Ten have germanium or its tin alloy as one side, six of them from one laboratory, and all ten steps came out too large in size. Only two join a III–V to a II–VI, and both came out about 0.2 eV too small. The other two, with silicon and copper chloride, came out 0.6 eV too small, and silicon-rich layers were left out of these rules after that was seen. Ten were measured on (001), where the offset depends on the interface's make-up, and all were calculated on (110). Barriers for electrons missed by 0.34 on average, their changes were no better than predicting none, and the gaps weren't scored.", "properties": {"barrier for holes": {"bar": "missed, with values 0.38 eV off on average against a bar of 0.34, though its error in a change is 0.17 where predicting no change has 0.49", "least_change_taken_as_resolved": "0.65 eV"}}, "failed": {"barrier for electrons": "an error in a change of 0.34 eV, against a bar of 0.17 and 0.33 for predicting no change"}}, "limits": "The atoms are at rest and the interfaces abrupt. Each layer is taken as coherent and uniform, whether or not it could be grown so. This method's gaps are mostly too small, by up to about 0.3 eV in cubic III–V compounds, 0.5 in cubic II–VI ones and 0.9 in ZnO, so it can close a narrow gap that is really open. Real interfaces between families mix and dope each other, which is left out. Against the centre of the top levels in cells of 256 atoms, in r²SCAN without spin–orbit coupling, an alloy's valence edge was mostly within 0.04 eV, but up to 0.12 too low in alloys of very unlike anions, whose highest, partly localised level lay up to 0.18 above it. The small cell also mixes the valleys, so the conduction edge can lie 0.3 eV above the cell's lowest level, and is then uncertain by about 0.1.", "definition": "A barrier is the step in energy that a carrier meets in passing from the first layer into the second, as the mean of the superlattice's two interfaces. For electrons it is the second layer's conduction edge less the first's, and for holes the first layer's valence edge less the second's.", "barriers_eV": {"HSE06": {"electrons": 0.625, "holes": 1.342}, "HSE06 with spin–orbit coupling": {"electrons": 0.625, "holes": 1.261}}, "alignment_as_calculated": "of type I, with both carriers in the first layer, though its smaller barrier is near enough to zero for the method's error to change the type", "first_layer": {"material": "In0.75Ga0.25P", "cell": "one special quasirandom structure of 32 atoms", "unstrained_a_by_Vegards_law_A": 5.773, "mean_strain_in_plane_percent": 0.87, "strain_along_growth_axis_percent": -0.54, "mean_tensile_stress_in_plane_GPa": 1.3, "mean_bond_lengths_A": {"Ga–P": 2.402, "In–P": 2.548}, "band_gap_eV": {"HSE06": 1.45, "HSE06 with spin–orbit coupling": 1.439}, "HSE06_valleys_above_conduction_edge_eV": {"Γ": [0.0], "L": [0.6, 0.61, 0.74, 0.74], "X": [0.84, 0.83, 0.78], "Δ": [0.88, 0.87, 0.85]}, "splitting_of_top_two_valence_bands_from_its_parents_under_this_strain_eV": 0.074, "small_cells_own_highest_level_above_the_valence_edge_eV": 0.007, "structure_before_relaxing": {"cell_A": [[8.235, 0.0, 0.0], [0.0, 11.646, 0.0], [0.0, 0.0, 8.122]], "symbols": ["In", "P", "In", "P", "In", "P", "In", "P", "In", "P", "In", "P", "Ga", "P", "Ga", "P", "In", "P", "In", "P", "Ga", "P", "In", "P", "In", "P", "In", "P", "Ga", "P", "In", "P"], "positions_A": [[0.0, 0.0, 1.015], [0.0, 1.456, 3.046], [2.059, 2.912, 3.046], [2.059, 4.367, 1.015], [0.0, 0.0, 5.076], [0.0, 1.456, 7.107], [2.059, 2.912, 7.107], [2.059, 4.367, 5.076], [0.0, 5.823, 1.015], [0.0, 7.279, 3.046], [2.059, 8.734, 3.046], [2.059, 10.19, 1.015], [0.0, 5.823, 5.076], [0.0, 7.279, 7.107], [2.059, 8.734, 7.107], [2.059, 10.19, 5.076], [4.117, 0.0, 1.015], [4.117, 1.456, 3.046], [6.176, 2.912, 3.046], [6.176, 4.367, 1.015], [4.117, 0.0, 5.076], [4.117, 1.456, 7.107], [6.176, 2.912, 7.107], [6.176, 4.367, 5.076], [4.117, 5.823, 1.015], [4.117, 7.279, 3.046], [6.176, 8.734, 3.046], [6.176, 10.19, 1.015], [4.117, 5.823, 5.076], [4.117, 7.279, 7.107], [6.176, 8.734, 7.107], [6.176, 10.19, 5.076]]}, "structure_after_relaxing": {"cell_A": [[8.235, 0.0, 0.0], [0.0, 11.646, 0.0], [0.0, 0.0, 8.12]], "symbols": ["In", "P", "In", "P", "In", "P", "In", "P", "In", "P", "In", "P", "Ga", "P", "Ga", "P", "In", "P", "In", "P", "Ga", "P", "In", "P", "In", "P", "In", "P", "Ga", "P", "In", "P"], "positions_A": [[0.022, -0.044, 0.996], [0.007, 1.46, 3.053], [2.076, 2.926, 3.107], [2.069, 4.345, 1.016], [0.019, -0.034, 5.091], [-0.0, 1.488, 7.096], [2.078, 2.932, 7.045], [2.059, 4.549, 5.076], [0.019, 5.844, 0.993], [-0.0, 7.227, 3.149], [2.077, 8.701, 3.093], [2.061, 10.047, 0.91], [0.02, 5.867, 5.091], [0.101, 7.315, 6.994], [2.081, 8.704, 7.041], [2.159, 10.195, 5.166], [4.098, -0.044, 0.999], [4.103, 1.369, 3.156], [6.153, 2.934, 3.11], [6.166, 4.375, 1.01], [4.101, -0.026, 5.097], [4.116, 1.397, 6.999], [6.155, 2.937, 7.051], [6.175, 4.577, 5.094], [4.1, 5.839, 0.994], [4.117, 7.197, 3.141], [6.157, 8.701, 3.104], [6.178, 10.138, 1.017], [4.098, 5.859, 5.093], [4.021, 7.285, 7.006], [6.16, 8.7, 7.05], [6.075, 10.285, 5.078]]}}, "second_layer": {"material": "Cd0.0625Mg0.9375Se", "cell": "one special quasirandom structure of 32 atoms", "unstrained_a_by_Vegards_law_A": 5.945, "mean_strain_in_plane_percent": -2.05, "strain_along_growth_axis_percent": 2.0, "mean_tensile_stress_in_plane_GPa": -1.6, "mean_bond_lengths_A": {"Cd–Se": 2.632, "Mg–Se": 2.553}, "band_gap_eV": {"HSE06": 3.417, "HSE06 with spin–orbit coupling": 3.325}, "HSE06_valleys_above_conduction_edge_eV": {"Γ": [0.0], "X": [0.73, 0.73, 0.64], "Δ": [0.91, 0.91, 0.84], "L": [1.72, 1.72, 1.51, 1.51]}, "splitting_of_top_two_valence_bands_from_its_parents_under_this_strain_eV": 0.113, "small_cells_own_highest_level_above_the_valence_edge_eV": 0.014, "structure_before_relaxing": {"cell_A": [[8.235, 0.0, 0.0], [0.0, 11.646, 0.0], [0.0, 0.0, 8.513]], "symbols": ["Cd", "Se", "Mg", "Se", "Mg", "Se", "Mg", "Se", "Mg", "Se", "Mg", "Se", "Mg", "Se", "Mg", "Se", "Mg", "Se", "Mg", "Se", "Mg", "Se", "Mg", "Se", "Mg", "Se", "Mg", "Se", "Mg", "Se", "Mg", "Se"], "positions_A": [[0.0, 0.0, 1.064], [0.0, 1.456, 3.192], [2.059, 2.912, 3.192], [2.059, 4.367, 1.064], [0.0, 0.0, 5.32], [0.0, 1.456, 7.449], [2.059, 2.912, 7.449], [2.059, 4.367, 5.32], [0.0, 5.823, 1.064], [0.0, 7.279, 3.192], [2.059, 8.734, 3.192], [2.059, 10.19, 1.064], [0.0, 5.823, 5.32], [0.0, 7.279, 7.449], [2.059, 8.734, 7.449], [2.059, 10.19, 5.32], [4.117, 0.0, 1.064], [4.117, 1.456, 3.192], [6.176, 2.912, 3.192], [6.176, 4.367, 1.064], [4.117, 0.0, 5.32], [4.117, 1.456, 7.449], [6.176, 2.912, 7.449], [6.176, 4.367, 5.32], [4.117, 5.823, 1.064], [4.117, 7.279, 3.192], [6.176, 8.734, 3.192], [6.176, 10.19, 1.064], [4.117, 5.823, 5.32], [4.117, 7.279, 7.449], [6.176, 8.734, 7.449], [6.176, 10.19, 5.32]]}, "structure_after_relaxing": {"cell_A": [[8.235, 0.0, 0.0], [0.0, 11.646, 0.0], [0.0, 0.0, 8.576]], "symbols": ["Cd", "Se", "Mg", "Se", "Mg", "Se", "Mg", "Se", "Mg", "Se", "Mg", "Se", "Mg", "Se", "Mg", "Se", "Mg", "Se", "Mg", "Se", "Mg", "Se", "Mg", "Se", "Mg", "Se", "Mg", "Se", "Mg", "Se", "Mg", "Se"], "positions_A": [[0.0, 0.042, 1.079], [-0.001, 1.474, 3.288], [2.062, 2.957, 3.206], [2.056, 4.348, 1.064], [0.0, -0.019, 5.37], [-0.0, 1.475, 7.444], [2.063, 2.957, 7.49], [2.061, 4.358, 5.352], [-0.0, 5.85, 1.085], [0.0, 7.249, 3.225], [2.061, 8.74, 3.207], [2.112, 10.121, 1.064], [-0.001, 5.849, 5.373], [0.001, 7.249, 7.514], [2.061, 8.74, 7.49], [2.071, 10.151, 5.352], [4.118, 0.035, 1.085], [4.117, 1.441, 3.225], [6.172, 2.957, 3.205], [6.178, 4.348, 1.063], [4.118, 0.031, 5.373], [4.118, 1.441, 7.514], [6.172, 2.958, 7.488], [6.172, 4.358, 5.351], [4.117, 5.847, 1.085], [4.118, 7.241, 3.225], [6.175, 8.74, 3.207], [6.124, 10.121, 1.064], [4.117, 5.852, 5.373], [4.118, 7.241, 7.513], [6.176, 8.74, 7.49], [6.166, 10.151, 5.352]]}}, "superlattice_before_relaxing": {"cell_A": [[8.235, 0.0, 0.0], [0.0, 11.646, 0.0], [0.0, 0.0, 33.392]], "symbols": ["In", "P", "In", "P", "In", "P", "In", "P", "In", "P", "In", "P", "Ga", "P", "Ga", "P", "In", "P", "In", "P", "Ga", "P", "In", "P", "In", "P", "In", "P", "Ga", "P", "In", "P", "In", "P", "In", "P", "In", "P", "In", "P", "In", "P", "In", "P", "Ga", "P", "Ga", "P", "In", "P", "In", "P", "Ga", "P", "In", "P", "In", "P", "In", "P", "Ga", "P", "In", "P", "Cd", "Se", "Mg", "Se", "Mg", "Se", "Mg", "Se", "Mg", "Se", "Mg", "Se", "Mg", "Se", "Mg", "Se", "Mg", "Se", "Mg", "Se", "Mg", "Se", "Mg", "Se", "Mg", "Se", "Mg", "Se", "Mg", "Se", "Mg", "Se", "Cd", "Se", "Mg", "Se", "Mg", "Se", "Mg", "Se", "Mg", "Se", "Mg", "Se", "Mg", "Se", "Mg", "Se", "Mg", "Se", "Mg", "Se", "Mg", "Se", "Mg", "Se", "Mg", "Se", "Mg", "Se", "Mg", "Se", "Mg", "Se"], "positions_A": [[0.022, 11.602, 0.996], [0.007, 1.46, 3.053], [2.076, 2.926, 3.107], [2.069, 4.345, 1.016], [0.019, 11.612, 5.091], [8.235, 1.488, 7.096], [2.078, 2.932, 7.045], [2.059, 4.549, 5.076], [0.019, 5.844, 0.993], [8.235, 7.227, 3.149], [2.077, 8.701, 3.093], [2.061, 10.047, 0.91], [0.02, 5.867, 5.091], [0.101, 7.315, 6.994], [2.081, 8.704, 7.041], [2.159, 10.195, 5.166], [4.098, 11.602, 0.999], [4.103, 1.369, 3.156], [6.153, 2.934, 3.11], [6.166, 4.375, 1.01], [4.101, 11.62, 5.097], [4.116, 1.397, 6.999], [6.155, 2.937, 7.051], [6.175, 4.577, 5.094], [4.1, 5.839, 0.994], [4.117, 7.197, 3.141], [6.157, 8.701, 3.104], [6.178, 10.138, 1.017], [4.098, 5.859, 5.093], [4.021, 7.285, 7.006], [6.16, 8.7, 7.05], [6.075, 10.285, 5.078], [0.022, 11.602, 9.116], [0.007, 1.46, 11.173], [2.076, 2.926, 11.227], [2.069, 4.345, 9.136], [0.019, 11.612, 13.211], [8.235, 1.488, 15.216], [2.078, 2.932, 15.165], [2.059, 4.549, 13.196], [0.019, 5.844, 9.113], [8.235, 7.227, 11.269], [2.077, 8.701, 11.212], [2.061, 10.047, 9.03], [0.02, 5.867, 13.211], [0.101, 7.315, 15.113], [2.081, 8.704, 15.161], [2.159, 10.195, 13.286], [4.098, 11.602, 9.119], [4.103, 1.369, 11.276], [6.153, 2.934, 11.23], [6.166, 4.375, 9.13], [4.101, 11.62, 13.216], [4.116, 1.397, 15.119], [6.155, 2.937, 15.171], [6.175, 4.577, 13.214], [4.1, 5.839, 9.114], [4.117, 7.197, 11.261], [6.157, 8.701, 11.223], [6.178, 10.138, 9.137], [4.098, 5.859, 13.213], [4.021, 7.285, 15.126], [6.16, 8.7, 15.17], [6.075, 10.285, 13.198], [0.0, 0.042, 17.319], [8.234, 1.474, 19.527], [2.062, 2.957, 19.446], [2.056, 4.348, 17.304], [0.0, 11.627, 21.61], [8.235, 1.475, 23.683], [2.063, 2.957, 23.73], [2.061, 4.358, 21.592], [8.235, 5.85, 17.324], [0.0, 7.249, 19.465], [2.061, 8.74, 19.446], [2.112, 10.121, 17.303], [8.234, 5.849, 21.613], [0.001, 7.249, 23.753], [2.061, 8.74, 23.729], [2.071, 10.151, 21.592], [4.118, 0.035, 17.325], [4.117, 1.441, 19.465], [6.172, 2.957, 19.445], [6.178, 4.348, 17.303], [4.118, 0.031, 21.613], [4.118, 1.441, 23.754], [6.172, 2.958, 23.728], [6.172, 4.358, 21.591], [4.117, 5.847, 17.324], [4.118, 7.241, 19.465], [6.175, 8.74, 19.446], [6.124, 10.121, 17.303], [4.117, 5.852, 21.612], [4.118, 7.241, 23.752], [6.176, 8.74, 23.729], [6.166, 10.151, 21.592], [0.0, 0.042, 25.895], [8.234, 1.474, 28.103], [2.062, 2.957, 28.022], [2.056, 4.348, 25.88], [0.0, 11.627, 30.186], [8.235, 1.475, 32.259], [2.063, 2.957, 32.305], [2.061, 4.358, 30.168], [8.235, 5.85, 25.9], [0.0, 7.249, 28.041], [2.061, 8.74, 28.022], [2.112, 10.121, 25.879], [8.234, 5.849, 30.189], [0.001, 7.249, 32.329], [2.061, 8.74, 32.305], [2.071, 10.151, 30.168], [4.118, 0.035, 25.901], [4.117, 1.441, 28.041], [6.172, 2.957, 28.021], [6.178, 4.348, 25.879], [4.118, 0.031, 30.189], [4.118, 1.441, 32.33], [6.172, 2.958, 32.304], [6.172, 4.358, 30.166], [4.117, 5.847, 25.9], [4.118, 7.241, 28.041], [6.175, 8.74, 28.022], [6.124, 10.121, 25.879], [4.117, 5.852, 30.188], [4.118, 7.241, 32.328], [6.176, 8.74, 32.305], [6.166, 10.151, 30.168]]}, "superlattice_after_relaxing": {"cell_A": [[8.235, 0.0, 0.0], [0.0, 11.646, 0.0], [0.0, 0.0, 33.392]], "symbols": ["In", "P", "In", "P", "In", "P", "In", "P", "In", "P", "In", "P", "Ga", "P", "Ga", "P", "In", "P", "In", "P", "Ga", "P", "In", "P", "In", "P", "In", "P", "Ga", "P", "In", "P", "In", "P", "In", "P", "In", "P", "In", "P", "In", "P", "In", "P", "Ga", "P", "Ga", "P", "In", "P", "In", "P", "Ga", "P", "In", "P", "In", "P", "In", "P", "Ga", "P", "In", "P", "Cd", "Se", "Mg", "Se", "Mg", "Se", "Mg", "Se", "Mg", "Se", "Mg", "Se", "Mg", "Se", "Mg", "Se", "Mg", "Se", "Mg", "Se", "Mg", "Se", "Mg", "Se", "Mg", "Se", "Mg", "Se", "Mg", "Se", "Mg", "Se", "Cd", "Se", "Mg", "Se", "Mg", "Se", "Mg", "Se", "Mg", "Se", "Mg", "Se", "Mg", "Se", "Mg", "Se", "Mg", "Se", "Mg", "Se", "Mg", "Se", "Mg", "Se", "Mg", "Se", "Mg", "Se", "Mg", "Se", "Mg", "Se"], "positions_A": [[-0.006, 11.604, 1.111], [-0.001, 1.554, 3.073], [2.076, 3.016, 3.074], [2.059, 4.335, 0.914], [0.018, 11.674, 5.098], [8.235, 1.547, 7.108], [2.078, 2.996, 7.051], [2.058, 4.613, 5.076], [-0.005, 5.76, 1.137], [8.232, 7.295, 3.169], [2.076, 8.773, 3.117], [2.056, 10.162, 0.99], [0.019, 5.938, 5.115], [0.102, 7.379, 7.02], [2.082, 8.768, 7.073], [2.16, 10.254, 5.2], [4.117, 11.599, 1.161], [4.107, 1.467, 3.212], [6.151, 3.02, 3.116], [6.169, 4.324, 0.938], [4.103, 11.683, 5.128], [4.118, 1.461, 7.027], [6.158, 3.0, 7.064], [6.175, 4.648, 5.111], [4.116, 5.759, 1.101], [4.116, 7.258, 3.144], [6.154, 8.775, 3.065], [6.173, 10.161, 0.941], [4.097, 5.929, 5.108], [4.021, 7.35, 7.026], [6.162, 8.766, 7.062], [6.074, 10.337, 5.072], [0.024, 11.667, 9.137], [0.01, 1.51, 11.207], [2.077, 2.983, 11.248], [2.071, 4.403, 9.153], [0.021, 11.683, 13.271], [8.238, 1.565, 15.276], [2.099, 2.941, 15.123], [2.065, 4.616, 13.219], [0.02, 5.903, 9.135], [8.236, 7.287, 11.289], [2.077, 8.766, 11.233], [2.062, 10.114, 9.057], [0.024, 5.939, 13.241], [0.112, 7.327, 15.165], [2.095, 8.653, 15.063], [2.164, 10.263, 13.31], [4.101, 11.665, 9.146], [4.107, 1.427, 11.303], [6.159, 2.99, 11.25], [6.169, 4.434, 9.15], [4.105, 11.7, 13.261], [4.118, 1.422, 15.195], [6.141, 2.943, 15.12], [6.178, 4.643, 13.235], [4.103, 5.9, 9.133], [4.121, 7.262, 11.279], [6.162, 8.772, 11.252], [6.181, 10.201, 9.156], [4.104, 5.928, 13.235], [4.019, 7.267, 15.185], [6.157, 8.654, 15.122], [6.076, 10.351, 13.249], [0.031, 0.033, 17.258], [8.236, 1.406, 19.53], [2.069, 2.868, 19.489], [2.067, 4.343, 17.397], [0.002, 11.593, 21.608], [8.235, 1.431, 23.679], [2.071, 2.894, 23.728], [2.065, 4.301, 21.6], [8.264, 5.893, 17.255], [0.003, 7.2, 19.462], [2.058, 8.69, 19.427], [2.104, 9.991, 17.205], [8.234, 5.784, 21.592], [0.0, 7.199, 23.725], [2.062, 8.691, 23.697], [2.064, 10.109, 21.563], [4.095, -0.022, 17.255], [4.115, 1.355, 19.427], [6.166, 2.877, 19.455], [6.174, 4.391, 17.369], [4.115, -0.028, 21.585], [4.115, 1.379, 23.724], [6.161, 2.894, 23.719], [6.169, 4.296, 21.583], [4.096, 5.888, 17.293], [4.116, 7.208, 19.481], [6.179, 8.682, 19.502], [6.138, 10.087, 17.376], [4.117, 5.791, 21.598], [4.115, 7.191, 23.729], [6.171, 8.686, 23.723], [6.171, 10.117, 21.612], [-0.001, -0.021, 25.876], [8.233, 1.433, 28.073], [2.071, 2.894, 27.994], [2.057, 4.296, 25.863], [-0.001, 11.579, 30.132], [8.233, 1.386, 32.237], [2.055, 2.904, 32.267], [2.06, 4.295, 30.125], [8.234, 5.793, 25.865], [-0.002, 7.194, 28.008], [2.062, 8.681, 27.999], [2.114, 10.06, 25.853], [8.233, 5.779, 30.142], [-0.002, 7.227, 32.271], [2.053, 8.756, 32.308], [2.06, 10.098, 30.124], [4.114, -0.021, 25.865], [4.115, 1.38, 28.005], [6.16, 2.895, 27.996], [6.174, 4.295, 25.859], [4.113, -0.047, 30.132], [4.113, 1.384, 32.27], [6.174, 2.903, 32.279], [6.17, 4.294, 30.132], [4.115, 5.791, 25.868], [4.115, 7.181, 28.013], [6.169, 8.678, 27.999], [6.116, 10.066, 25.865], [4.114, 5.782, 30.147], [4.113, 7.242, 32.259], [6.176, 8.748, 32.278], [6.169, 10.105, 30.11]]}, "run_times": ["r²SCAN+rVV10 relaxation of a strained layer in VASP, 2 runs (32 atoms): 1,419 to 3,455 s each on 16 vCPUs (AMD EPYC).", "r²SCAN and HSE06 levels of a strained layer in VASP, 2 runs (32 atoms): 1,358 to 1,538 s each on 16 vCPUs (AMD EPYC).", "r²SCAN levels of a strained layer, without and with spin–orbit coupling, in VASP, 2 runs (32 atoms): 392 to 782 s each on 16 vCPUs (AMD EPYC).", "r²SCAN relaxation of the superlattice in VASP (128 atoms): 2,219 s on 60 vCPUs (AMD EPYC)."]}